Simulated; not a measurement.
{"formula": "C10H5FO3", "space_group": "P-1", "property": "spin–orbit splittings at the band edges", "method": {"name": "r²SCAN with spin–orbit coupling", "program": "dft", "known_error": "In our tests on 11 semiconductors with no atom heavier than tellurium, r²SCAN's split-off energies were typically 5% under the measured ones (in Carrier and Wei, arXiv:cond-mat/0403409), while its gaps are usually too narrow, and its spin splittings have had only one test against measurement (Sakano et al., arXiv:1205.3005)."}, "notes": ["The bands, and so the gap, were made self-consistent with spin–orbit coupling, with no atom moved.", "The crystal has an inversion, which with time reversal keeps every level twofold, so no band's spins are split.", "Coordinates of k are in the reciprocal axes of the conventional cell.", "The remaining notes are on the crystal's structure and ground state.", "In a crystal of molecules, the gap in r²SCAN+rVV10 was typically 35 to 45% narrower than by G₀W₀ in our tests."], "structure": {"cell": {"a": 5.577, "b": 8.312, "c": 8.821, "alpha": 112.1, "beta": 99.33, "gamma": 96.11}, "sites": [["C", "2i", 0.0277, 0.214, 0.475], ["C", "2i", 0.0414, 0.911, 0.6966], ["C", "2i", 0.0855, 0.5386, 0.3075], ["C", "2i", 0.0969, 0.9479, 0.2235], ["C", "2i", 0.1264, 0.4662, 0.8002], ["C", "2i", 0.1318, 0.666, 0.4702], ["C", "2i", 0.2392, 0.2251, 0.5919], ["C", "2i", 0.2493, 0.9071, 0.7989], ["C", "2i", 0.2896, 0.3502, 0.7548], ["C", "2i", 0.4068, 0.7816, 0.7405], ["H", "2i", 0.009, 0.865, 0.0903], ["H", "2i", 0.2095, 0.4462, 0.2687], ["H", "2i", 0.306, 1.0027, 0.928], ["H", "2i", 0.3637, 0.134, 0.554], ["H", "2i", 0.4528, 0.3588, 0.8447], ["O", "2i", 0.286, 0.9207, 0.2911], ["O", "2i", 0.3408, 0.6669, 0.5749], ["O", "2i", 0.4052, 0.2306, 0.1758], ["F", "2i", 0.1798, 0.5918, 0.9573]], "relaxed_in": "r²SCAN+rVV10", "starting_structure": "a measured one from the Crystallography Open Database"}, "values": {"r²SCAN_gap_without_the_coupling_eV": 2.15, "r²SCAN_gap_with_the_coupling_eV": 2.15, "valence_top_at": "zone-boundary point k = (0.5, 0, −0.5)", "conduction_bottom_at": "near k = (0.5, −0.5, 0.33)", "valence_spin_splitting_meV": 0, "valence_spin_splitting_coefficient_α_eV_Å": 0, "conduction_spin_splitting_meV": 0, "conduction_spin_splitting_coefficient_α_eV_Å": 0}, "ground_state": {"method": "r²SCAN+rVV10", "program": "dft", "energy_above_hull_meV_per_atom": 298, "magnetic_order": "none"}, "notes_on_the_results": {"notes": ["Without the coupling, neither edge is a threefold level that lies clear of the other bands, so no split-off energy is given.", "The remaining notes are on the crystal's structure and ground state.", "Its volume ends 8% smaller than in the measured structure from which it began. The calculation leaves out thermal and zero-point expansion."]}, "run_times": {"this_property": ["r²SCAN single point, 2 runs (38 atoms): 8 s (36 k-points) and 13 s (112 k-points) on 16 vCPUs (AMD EPYC).", "r²SCAN single point with band energies, 2 runs (38 atoms, 36 k-points): 10 s (bands at 52 k-points) and 12 s (bands at 151 k-points) on 16 vCPUs (AMD EPYC).", "r²SCAN+SOC single point with band energies (38 atoms, 36 k-points, with a search for the band edges over many further k-points): 25 s on 16 vCPUs (AMD EPYC).", "Together these used 18 vCPU-minutes."]}}